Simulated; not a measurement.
{"title": "Selective deposition: binding and first reactions of Hf(NMe₂)₄ [tetrakis(dimethylamido)hafnium] on bare W(110)", "notation": "A star marks what is bound to the surface. NMe₂ is dimethylamido.", "series": [{"series": "Selective deposition: Hf(NMe₂)₄ [tetrakis(dimethylamido)hafnium] on each surface", "what_changes": "the surface"}, {"series": "Selective deposition: each precursor on bare W(110)", "what_changes": "the precursor"}], "method": {"slab": "The slab was cut from the bulk crystal, with 4 atomic layers. The lowest 2 are held at the bulk's places. For this record DFT relaxed all but the 32 held atoms of the slab's 64 (W₆₄), in a periodic cell of 10.95 by 10.95 Å at 109° (1.13 nm²) that is 30 Å high.", "dft": "Plane-wave PAW DFT, with a cutoff of 510 eV (around which the plane waves fade out), a 3×3 mesh of k-points centred on Γ, Gaussian smearing of 0.2 eV and a dipole correction. Each gas is one molecule in a box, at the same cutoff. Structures were converged on r²SCAN+rVV10's own forces, to 0.03 eV/Å unless a doubt says otherwise, by our optimiser, in which a learned potential only chooses the next point. Each energy is then a single point with a search for lower electronic states, magnetic ones included. The values in optB88-vdW, rev-vdW-DF2 and RPBE are such single points on r²SCAN+rVV10's structures, and not those methods' own minima or saddles. RPBE has no dispersion term, so can put a state that dispersion binds, as it does a large adsorbed molecule, far too high.", "search_for_poses": "Poses of the whole molecule were proposed by the learned potential PET-MAD-S 1.6.0 and another learned potential, from 240 starts and by brief heating. DFT relaxed 6 of the lowest. The bound state is the lowest that stayed whole, of those and of the reactions' own starts, and a lower one may exist.", "search_for_reactions": "The sorts of reaction were chosen by rule, from the molecule's groups and the face's sites. Each was searched with the potential PET-MAD (PET-MAD-S 1.6, learned from r²SCAN without spin), with D3(BJ) added, from many docked starts at a few sites of each kind and from the lowest poses, by climbing from half-made bonds and by driving them. DFT followed the likeliest paths of the likeliest sorts, going by their tops and by how firmly their products are held. A product is its own path's, and a lower one may lie at another site. A saddle has a negative curvature in DFT, and was followed down on both sides. No barrier was searched for between the gas, the bound state and a path's own start. A lower path, or another reaction altogether, may exist.", "warnings": "The optimiser's points go through the program's interface for dynamics, which can warn of a trajectory's energy whenever the search jumps to an unrelated structure. A real change of electronic state at a given structure shows against its single point, and is then listed as a doubt.", "states": "All of these are r²SCAN+rVV10's, unless a key names another method. An atom's number is its place in the cell, and a bonded neighbour is any atom within about 1.3 times the sum of the covalent radii, which at a saddle can be a mere contact. Energies count from the surface before the step, with any arriving gas far away. An imaginary wavenumber is from DFT's curvature along a direction that the optimiser's model gave, so its size is a lower limit. Where a molecule has no bound empty level, its LUMO is a state of its box. A d band's centre is taken from 10 eV below the Fermi level to 5 eV above. The dipole is the whole cell's, and is positive where its positive end is on top. Lists of vibrations hold the other atoms still, and so can give a smaller imaginary one. Positions are those of the molecule and the atoms that hold it, with the vacuum along +z."}, "known_errors": ["This method's transition states missed our check against measurements: r²SCAN+rVV10 put 18 of 19, mostly of small molecules on silicon and metals, lower against the gas than experiments do, and was off by 0.38 eV on average (76% of their mean size, or 3.7 decades in a rate at 250 °C), and rev-vdW-DF2 by 0.30 eV (59%). A second check judged r²SCAN+rVV10's mean errors by pass marks that we fixed beforehand. Its measurements are mostly of small molecules, and its desorptions mostly of weakly bound ones, near 200 K. The 55 free-energy barriers to desorption from metals were 22% off, mostly too high, which passes, but is no better than guessing one value for all (rev-vdW-DF2 was 30% off, mostly too low, and misses). Without Au and Ag r²SCAN+rVV10's error is 32%, which would miss. The 31 on bare oxides and graphite were 18% off, which passes (rev-vdW-DF2 was 29% off, and misses). The 20 prefactors of desorption were 1.5 decades off, mostly too high, which only just passes, but is no better than guessing one value for all. The 16 free-energy barriers to a first reaction on metals were 26% off, mostly too low, which misses (rev-vdW-DF2 was 26% off, mostly too low, and misses). The 14 free-energy barriers to a layer's decomposition on metals were 51% off, mostly too high, which misses, and is no better than guessing one value for all (rev-vdW-DF2 was 50% off, and misses). The worst was four times too high, in a perfect layer that left its fragments no free site, and 3 more layers gave no value. The 10 chances that a precursor reacts at a collision were 4.2 decades off, too high in 8, which misses, and is no better than guessing one value for all (rev-vdW-DF2 was 4.0 decades off, too high in 8, and misses). About half of those references are our estimates from the dose that saturates a face, whereas the calculation is for its best site. The 12 chances that H₂ or CH₄ reacts at a collision with a metal were 1.6 decades off, too high in 12, which passes (rev-vdW-DF2 was 1.0 decades off, too high in 10, and passes). The 43 full layers' densities were 27% off, which misses. On metals the outcome was right for 42 of 43 molecules that react on heating, and 18 of 27 that leave whole, which misses. Another 5 of its slowest cases hadn't ended. No rate was checked for a precursor of Mo, Ru or Hf, on a native oxide, or for any precursor on a layer.", "In r²SCAN+rVV10, 39 bound states moved by 0.02 eV on average (1% of the binding), and by 0.2 eV at most. The tops of 34 fastest reactions moved by 0.11 eV (11% of the barrier): four were lower by 0.1 to 0.5 eV, and three were higher, the worst by 0.8 and 1.2 eV. Once a slower reaction's top fell by 0.5 eV, which made it the fastest. Both searches share their potentials and their rules for sites, so they can miss the same path.", "Outside the rates, energies are electronic ones, extrapolated to no smearing, with no zero-point, thermal or entropy terms and no spin–orbit coupling. They hold for this slab and coverage, and the slab's size wasn't varied for this case.", "The face is one ideal slab, without steps, defects or impurities other than any that its description names, and it carries one such molecule in each cell.", "These are calculated steps on ideal slabs, and no forecast of whether or where a film grows, even where the methods agree. A rule that we built on such steps called 22 of 50 published cases of selective deposition rightly (44%), where always saying “no selectivity” gets 25."], "binding": {"value": {"quantity": "adsorption energy, which is negative where it binds. With its sign turned it's the barrier to desorption, if none lies in the way of adsorption", "eV": {"r²SCAN+rVV10": -4.02, "optB88-vdW": -3.36, "rev-vdW-DF2": -3.41, "RPBE": -0.2}, "agreement": "The slab's 3 methods with dispersion agree on the sign, and span 0.66 eV, or 16% of r²SCAN+rVV10's value. RPBE, without dispersion, has the same sign as r²SCAN+rVV10."}, "relaxed_poses_above_the_lowest_in_r²SCAN+rVV10_eV": "0.00 (it reacted), 0.79, 0.84, 1.07, 1.21, 1.22. These are the relaxations' own energies, before any search for a lower magnetic state.", "held_by": "3 bonds between its Hf and the face's W and 3 bonds between its N and the face's W", "shortest_distances_Å": {"its Hf to the face's W": 2.97, "its N to the face's W": 2.3}, "its_most_stretched_bond": "Hf–N, by 7%", "states": {"the surface alone": {"bonded_neighbours_Å": {"W49": "10 W at 2.68 to 3.16", "W61": "10 W at 2.68 to 3.16"}, "bader_charges_e": {"W49": -0.06, "W61": -0.06}, "work_function_eV": 4.99, "d_band_centres_from_the_fermi_level_eV": {"W49": -0.2, "W61": -0.2}, "dipole_e_Å": 0.06}, "the free molecule": {"bonded_neighbours_Å": {"Hf65": "N94 2.03, N67 2.03, N76 2.03, N85 2.04"}, "bader_charges_e": {"Hf65": 2.4}, "homo_lumo_gap_eV": {"r²SCAN+rVV10": 4.44}}, "the bound molecule": {"bonded_neighbours_Å": {"W49": "N94 2.30, 10 W at 2.76 to 3.20, Hf65 2.97", "W61": "N67 2.31, 10 W at 2.74 to 3.25, Hf65 3.07", "Hf65": "N85 2.07, N67 2.15, N76 2.15, N94 2.17, W49 2.97, W61 3.07, W50 3.07"}, "bader_charges_e": {"W49": 0.09, "W61": 0.17, "Hf65": 2.21, "sum over the atoms from the gas": -0.37}, "work_function_eV": 3.17, "dipole_e_Å": 1.2}}, "vibrations": {"method": "r²SCAN+rVV10, harmonic, with imaginary wavenumbers written as negative", "moving_atoms": "C8H24HfN4", "zero_point_energy_less_the_reactants_eV": 0.04, "wavenumbers_per_cm": [3126, 3124, 3109, 3074, 3073, 3066, 3055, 3016, 2984, 2982, 2981, 2980, 2972, 2970, 2952, 2940, 2919, 2915, 2914, 2909, 2802, 2800, 2614, 2606, 1518, 1512, 1510, 1491, 1487, 1485, 1472, 1461, 1457, 1455, 1452, 1451, 1443, 1438, 1436, 1435, 1426, 1422, 1414, 1410, 1404, 1399, 1380, 1360, 1267, 1219, 1214, 1214, 1164, 1146, 1138, 1136, 1124, 1112, 1109, 1105, 1093, 1078, 1074, 1074, 1057, 1026, 1025, 1017, 946, 926, 915, 913, 521, 517, 511, 508, 457, 450, 435, 383, 368, 353, 347, 336, 305, 298, 284, 279, 273, 268, 251, 247, 244, 233, 219, 215, 197, 191, 175, 161, 147, 127, 122, 118, 101, 89, 85, 78, 57, 51, 45]}, "positions_Å": "W49 3.65 5.16 12.76; W50 2.77 7.78 12.80; W61 0.89 5.13 12.80; Hf65 2.40 6.04 15.31; C66 -0.69 5.78 15.58; N67 0.50 5.08 15.08; C68 0.44 3.73 15.68; H69 -1.61 5.35 15.13; H70 -0.79 5.66 16.66; H71 -0.68 6.84 15.31; H72 0.49 3.80 16.78; H73 1.25 3.10 15.32; H74 -0.50 3.23 15.39; C75 3.93 8.66 15.68; N76 2.68 8.16 15.08; C77 1.63 9.06 15.57; H78 3.88 8.60 16.78; H79 4.80 8.10 15.33; H80 4.10 9.71 15.39; H81 0.63 8.70 15.31; H82 1.73 10.07 15.12; H83 1.70 9.19 16.66; C84 1.58 6.64 18.01; N85 2.64 5.88 17.36; C86 3.48 5.28 18.37; H87 0.91 7.11 17.27; H88 1.97 7.45 18.64; H89 0.94 6.00 18.64; H90 4.28 4.70 17.91; H91 3.94 6.04 19.01; H92 2.91 4.61 19.02; C93 4.11 3.40 15.38; N94 4.16 4.80 14.98; C95 5.46 5.31 15.39; H96 3.14 2.95 15.20; H97 4.90 2.81 14.84; H98 4.37 3.27 16.44; H99 5.67 5.11 16.45; H100 6.29 4.77 14.84; H101 5.57 6.38 15.20"}, "reactions": [{"sort": "scission of one of its C–H bonds", "equation": "Hf(NMe₂)₄ → C₈H₂₃HfN₄* + H*, by C–H scission", "reacting_bonds": {"where_the_path's_search_began": "at a C bonded to three H and one N, over one W atom", "bonds_to_break": ["C95–H101"], "pairs_that_the_search_drew_together": ["H101–W61", "C95–W61"]}, "outcome": "One saddle was found on the path.", "values": [{"quantity": "barrier, from the bound molecule to the highest saddle", "eV": {"r²SCAN+rVV10": 0.4, "optB88-vdW": 0.44, "rev-vdW-DF2": 0.37, "RPBE": 0.41}, "agreement": "The slab's 3 methods with dispersion span 0.07 eV, or 18% of r²SCAN+rVV10's value."}, {"quantity": "energy of the highest saddle, from the reactants apart", "eV": {"r²SCAN+rVV10": -3.62, "optB88-vdW": -2.92, "rev-vdW-DF2": -3.04, "RPBE": 0.22}, "agreement": "The slab's 3 methods with dispersion agree on the sign, and span 0.70 eV, or 19% of r²SCAN+rVV10's value. RPBE, without dispersion, has the opposite sign to r²SCAN+rVV10."}, {"quantity": "reaction energy with all the products on the surface, from the reactants apart", "eV": {"r²SCAN+rVV10": -4.89, "optB88-vdW": -3.96, "rev-vdW-DF2": -4.13, "RPBE": -0.83}, "agreement": "The slab's 3 methods with dispersion agree on the sign, and span 0.93 eV, or 19% of r²SCAN+rVV10's value. RPBE, without dispersion, has the same sign as r²SCAN+rVV10."}], "notes": ["In the potential, 2 of the 43 paths that were found reached the product with no saddle."], "states": [{"state": "the path's start", "is": "a minimum", "energy_eV": -4.02, "lengths_Å": {"C95–H101": 1.13, "H101–W61": 2.24, "C95–W61": 2.92}, "bonded_neighbours_Å": {"W61": "10 W at 2.67 to 3.21", "C95": "H99 1.09, H100 1.10, H101 1.13, N94 1.46", "H101": "C95 1.13"}, "bader_charges_e": {"W61": -0.01, "C95": 0.32, "H101": -0.05, "sum over the atoms from the gas": -0.37}, "work_function_eV": 3.16, "dipole_e_Å": 1.2, "other_bonds_since_the_reactants": "W49–Hf65, W49–N94, W52–Hf65, W52–N76, W53–Hf65 and W53–N67 formed"}, {"state": "the saddle", "is": "a saddle", "energy_eV": -3.62, "lengths_Å": {"C95–H101": 1.48, "H101–W61": 1.82, "C95–W61": 2.44}, "imaginary_wavenumber_per_cm": 1117, "bonded_neighbours_Å": {"W61": "H101 1.82, C95 2.44, 10 W at 2.71 to 3.21", "C95": "H99 1.09, H100 1.10, N94 1.45, W61 2.44", "H101": "W61 1.82"}, "bader_charges_e": {"W61": 0.18, "C95": 0.16, "H101": -0.15, "sum over the atoms from the gas": -0.61}, "work_function_eV": 3.23, "dipole_e_Å": 1.16, "other_bonds_since_the_reactants": "W49–Hf65, W49–N94, W52–Hf65, W52–N76, W53–Hf65 and W53–N67 formed"}, {"state": "the path's end", "is": "a minimum", "energy_eV": -4.89, "lengths_Å": {"C95–H101": 2.73, "H101–W61": 2.03, "C95–W61": 2.28}, "bonded_neighbours_Å": {"W61": "H101 2.03, C95 2.28, 10 W at 2.67 to 3.22", "C95": "H99 1.12, H100 1.12, N94 1.46, W61 2.28, W64 2.51, W49 2.52", "H101": "W62 1.87, W61 2.03, W50 2.03"}, "bader_charges_e": {"W61": 0.29, "C95": -0.14, "H101": -0.51, "sum over the atoms from the gas": -1.24}, "work_function_eV": 3.27, "dipole_e_Å": 1.13, "other_bonds_since_the_reactants": "W49–Hf65, W49–N94, W49–C95, W50–H101, W52–Hf65, W52–N76, W53–Hf65, W53–N67 and 2 more formed"}], "vibrations_at_its_top": {"method": "r²SCAN+rVV10, harmonic, with imaginary wavenumbers written as negative", "moving_atoms": "C8H24HfN4", "zero_point_energy_less_the_reactants_eV": -0.11, "wavenumbers_per_cm": [3140, 3101, 3078, 3076, 3063, 3061, 3031, 3030, 2991, 2987, 2984, 2980, 2976, 2970, 2953, 2942, 2920, 2916, 2913, 2912, 2861, 2835, 2654, 1792, 1509, 1503, 1490, 1484, 1480, 1476, 1459, 1457, 1455, 1454, 1449, 1445, 1443, 1436, 1433, 1430, 1426, 1421, 1415, 1403, 1398, 1380, 1266, 1231, 1217, 1213, 1165, 1146, 1142, 1139, 1136, 1121, 1115, 1106, 1094, 1092, 1078, 1074, 1073, 1027, 1023, 1006, 954, 925, 914, 910, 762, 654, 523, 516, 515, 513, 466, 443, 436, 373, 352, 345, 332, 314, 299, 292, 289, 278, 271, 263, 251, 246, 242, 228, 216, 201, 188, 178, 166, 158, 132, 127, 118, 106, 86, 84, 70, 55, 48, 47, -1118]}, "positions_Å": {"the saddle": "W49 3.66 5.18 12.73; W52 4.54 2.55 12.80; W53 6.41 5.20 12.80; W61 0.91 5.17 12.68; Hf65 4.78 4.34 15.29; C66 7.88 4.51 15.62; N67 6.72 5.26 15.10; C68 6.84 6.61 15.68; H69 8.82 4.90 15.18; H70 7.97 4.63 16.70; H71 7.83 3.45 15.36; H72 6.74 6.57 16.77; H73 6.09 7.29 15.28; H74 7.82 7.04 15.43; C75 3.29 1.76 15.66; N76 4.56 2.22 15.08; C77 5.61 1.37 15.65; H78 2.45 2.37 15.31; H79 3.08 0.73 15.36; H80 3.33 1.82 16.76; H81 6.60 1.70 15.36; H82 5.50 0.33 15.29; H83 5.53 1.35 16.75; C84 5.47 3.93 18.14; N85 4.39 4.46 17.33; C86 3.27 4.81 18.16; H87 6.31 3.57 17.53; H88 5.14 3.08 18.76; H89 5.88 4.69 18.83; H90 2.42 5.12 17.56; H91 2.94 3.96 18.78; H92 3.51 5.63 18.86; C93 3.18 6.94 15.43; N94 3.03 5.58 14.91; C95 1.64 5.21 15.02; H96 4.21 7.28 15.38; H97 2.55 7.68 14.88; H98 2.83 7.00 16.47; H99 1.48 4.14 15.08; H100 1.14 5.67 15.88; H101 0.89 6.19 14.20", "the path's end": "W49 3.69 5.15 12.80; W50 2.76 7.77 12.64; W52 4.60 2.49 12.78; W53 6.41 5.18 12.79; W61 0.88 5.15 12.64; W62 -0.01 7.76 12.63; W64 1.84 2.59 12.68; Hf65 5.02 4.07 15.28; C66 8.09 4.88 15.52; N67 6.77 5.31 15.08; C68 6.55 6.65 15.65; H69 8.89 5.45 15.00; H70 8.24 5.09 16.59; H71 8.26 3.82 15.33; H72 6.50 6.61 16.75; H73 5.63 7.10 15.27; H74 7.37 7.33 15.37; C75 3.82 1.25 15.73; N76 4.91 1.96 15.03; C77 6.17 1.44 15.59; H78 2.85 1.67 15.47; H79 3.80 0.19 15.43; H80 3.97 1.31 16.81; H81 7.04 1.98 15.20; H82 6.34 0.38 15.31; H83 6.16 1.51 16.69; C84 5.85 4.10 18.30; N85 4.77 4.03 17.34; C86 3.52 3.82 18.04; H87 6.82 4.20 17.79; H88 5.91 3.20 18.93; H89 5.75 4.96 18.98; H90 2.69 3.69 17.34; H91 3.55 2.92 18.67; H92 3.27 4.66 18.70; C93 2.87 6.19 15.82; N94 3.16 5.05 14.95; C95 1.97 4.35 14.47; H96 3.80 6.63 16.17; H97 2.30 6.97 15.31; H98 2.30 5.86 16.69; H99 1.90 3.30 14.85; H100 1.06 4.84 14.87; H101 1.26 6.86 13.67"}}, {"sort": "scission of its Hf–NMe₂ bond", "equation": "Hf(NMe₂)₄ → Hf(NMe₂)₃* + NMe₂*", "reacting_bonds": {"where_the_path's_search_began": "with only the ligand brought to a W atom bonded to ten W", "bonds_to_break": ["Hf65–N67"], "pairs_that_the_search_drew_together": ["N67–W50"]}, "outcome": "One saddle was found on the path.", "doubts": ["Some of these results are doubtful; see the notes after them."], "values": [{"quantity": "barrier, from the bound molecule to the highest saddle", "eV": {"r²SCAN+rVV10": 0.43, "optB88-vdW": 0.4, "rev-vdW-DF2": 0.41, "RPBE": 0.45}, "agreement": "The slab's 3 methods with dispersion span 0.03 eV, or 7% of r²SCAN+rVV10's value."}, {"quantity": "energy of the highest saddle, from the reactants apart", "eV": {"r²SCAN+rVV10": -3.58, "optB88-vdW": -2.96, "rev-vdW-DF2": -3.0, "RPBE": 0.25}, "agreement": "The slab's 3 methods with dispersion agree on the sign, and span 0.62 eV, or 17% of r²SCAN+rVV10's value. RPBE, without dispersion, has the opposite sign to r²SCAN+rVV10."}, {"quantity": "reaction energy with all the products on the surface, from the reactants apart", "eV": {"r²SCAN+rVV10": -4.24, "optB88-vdW": -3.58, "rev-vdW-DF2": -3.63, "RPBE": -0.4}, "agreement": "The slab's 3 methods with dispersion agree on the sign, and span 0.66 eV, or 16% of r²SCAN+rVV10's value. RPBE, without dispersion, has the same sign as r²SCAN+rVV10."}], "notes": ["In the potential, 1 of the 21 paths that were found reached the product with no saddle."], "states": [{"state": "the saddle", "is": "a saddle", "energy_eV": -3.58, "lengths_Å": {"Hf65–N67": 2.85, "N67–W50": 2.1}, "imaginary_wavenumber_per_cm": 31, "bonded_neighbours_Å": {"W50": "N67 2.10, 10 W at 2.73 to 3.26, Hf65 3.25", "Hf65": "N76 2.05, N85 2.15, N94 2.23, W54 2.86, W49 2.98, W53 3.10, W50 3.25, C84 2.86", "N67": "C66 1.46, C68 1.47, W50 2.10"}, "bader_charges_e": {"W50": 0.35, "Hf65": 2.04, "N67": -1.2, "sum over the atoms from the gas": -0.45}, "work_function_eV": 3.22, "dipole_e_Å": 1.16, "other_bonds_since_the_reactants": "W49–Hf65, W49–N85, W52–H92, W53–Hf65, W53–N94 and W54–Hf65 formed"}, {"state": "the path's end", "is": "a minimum", "energy_eV": -4.24, "lengths_Å": {"Hf65–N67": 3.98, "N67–W50": 2.27}, "bonded_neighbours_Å": {"W50": "N67 2.27, 10 W at 2.70 to 3.25, Hf65 3.50", "Hf65": "N76 2.05, N85 2.14, N94 2.17, C84 2.75, W54 2.82, W53 3.00, W49 3.02, W50 3.50", "N67": "C66 1.47, C68 1.47, W51 2.18, W50 2.27"}, "bader_charges_e": {"W50": 0.23, "Hf65": 1.96, "N67": -1.19, "sum over the atoms from the gas": -0.56}, "work_function_eV": 3.11, "dipole_e_Å": 1.22, "other_bonds_since_the_reactants": "W49–Hf65, W49–N85, W50–Hf65, W51–N67, W53–Hf65, W53–N94 and W54–Hf65 formed"}], "notes_on_the_results": {"doubts": ["At the path's start Hf65–N67 parted already. No saddle was located for that, and one may lie higher."]}}], "rates": {"about": "Rates are by transition-state theory, from each named method's energies on r²SCAN+rVV10's structures, with a value for each temperature. The spread is the range of the methods' logarithms. rev-vdW-DF2 and optB88-vdW are close kin, so their agreement shows little. Gases are ideal, with their translation, rigid rotation, symmetry number and spin. Calculated vibrations are r²SCAN+rVV10's harmonic ones, of the whole molecule and of the surface's light atoms that it engages. A small imaginary one counts as real, and any under 50 cm⁻¹ is raised to that. Estimated vibrations come from a rule of ours, which turns a gas's rigid motions into soft vibrations and is fitted to calculated ones, so their prefactors are only typical ones. On 919 calculated states, most of them outside that fit, it misses the free energy's thermal part by 12% on average (about 13-fold in a rate at 280 °C), and by far more with bulky ligands, so it's shifted to match a like calculated state where there is one. Every site is taken to cover 0.2 nm², to match the calculated one, to ignore its neighbours and to trap each molecule that strikes it while it's empty. Desorption follows from that by detailed balance. “At once” marks a constant over kT/h, about 10¹³ s⁻¹, where this theory fails and no spread is given. A reaction's rate is how fast an unreacted site is converted for good, if that were its only reaction. A product can fall back until its by-product leaves, or until a further step uses it up, which is assumed to take a second. Only the time that a site spends unreacted is counted, so a rate can exceed that step's. An H atom that splits off an arriving molecule on a metal is assumed not to return. The rate includes the wait for a molecule, so it can't exceed the collisions, and methods that all reach that limit may still differ on the barrier. Tunnelling, other conformers and a weakly bound molecule's free gliding are left out, so the spread isn't the whole error. These are single steps on an ideal face, and not rates of growth.", "celsius": [150, 250, 350, 450], "gas_pressure_Pa": 10, "log10_collisions_with_a_site_per_second": [4.1, 4.1, 4.0, 4.0], "the_whole_molecule": {"vibrations": "calculated", "entropy_of_adsorption_J_per_mol_K_at_250_C_and_1_bar": -305, "desorption": {"log10_prefactor_per_second_at_250_C": 23.8, "arrhenius_activation_energy_eV_at_250_C": {"r²SCAN+rVV10": 3.99, "rev-vdW-DF2": 3.39, "optB88-vdW": 3.34}, "log10_rate_constant_per_second": {"r²SCAN+rVV10": [-23.7, -14.6, -8.5, -4.1], "rev-vdW-DF2": [-16.6, -8.8, -3.6, 0.1], "optB88-vdW": [-15.9, -8.3, -3.2, 0.5], "spread": [7.8, 6.3, 5.3, 4.6]}}, "log10_share_of_sites_taken_if_it_did_not_react": {"r²SCAN+rVV10": [0.0, 0.0, 0.0, 0.0], "rev-vdW-DF2": [0.0, 0.0, 0.0, 0.0], "optB88-vdW": [0.0, 0.0, 0.0, 0.0], "spread": [0.0, 0.0, 0.0, 0.0]}}, "reactions": [{"equation": "Hf(NMe₂)₄ → C₈H₂₃HfN₄* + H*, by C–H scission", "vibrations": "calculated", "over_its_transition_state_from_the_bound_molecule": {"log10_prefactor_per_second_at_250_C": 13.2, "arrhenius_activation_energy_eV_at_250_C": {"r²SCAN+rVV10": 0.29, "rev-vdW-DF2": 0.26, "optB88-vdW": 0.33}, "log10_rate_constant_per_second": {"r²SCAN+rVV10": [9.8, 10.5, 10.9, 11.3], "rev-vdW-DF2": [10.1, 10.7, 11.1, 11.4], "optB88-vdW": [9.4, 10.1, 10.6, 11.0], "spread": [0.7, 0.6, 0.5, 0.4]}}, "log10_reverse_rate_constant_per_second": {"r²SCAN+rVV10": [-2.5, 0.5, 2.5, 3.9], "rev-vdW-DF2": [-0.3, 2.2, 3.9, 5.2], "optB88-vdW": [0.3, 2.7, 4.4, 5.6], "spread": [2.8, 2.2, 1.9, 1.7]}, "log10_chance_that_a_colliding_molecule_reacts_before_it_leaves": {"r²SCAN+rVV10": [0.0, 0.0, 0.0, 0.0], "rev-vdW-DF2": [0.0, 0.0, 0.0, 0.0], "optB88-vdW": [0.0, 0.0, 0.0, 0.0], "spread": [0.0, 0.0, 0.0, 0.0]}, "log10_rate_per_site_per_second_if_it_were_the_only_reaction": {"r²SCAN+rVV10": [4.1, 4.1, 4.0, 4.0], "rev-vdW-DF2": [4.1, 4.1, 4.0, 4.0], "optB88-vdW": [4.1, 4.1, 4.0, 4.0], "spread": [0.0, 0.0, 0.0, 0.0]}}, {"equation": "Hf(NMe₂)₄ → Hf(NMe₂)₃* + NMe₂*", "note": "By r²SCAN+rVV10 at 250 °C its product mostly falls back, so its rate rests on the assumed further step, and would be higher if that is quicker, as when its parts move apart on the metal or one of them desorbs.", "vibrations": "calculated and estimated", "over_its_transition_state_from_the_bound_molecule": {"log10_prefactor_per_second_at_250_C": 13.0, "log10_rate_constant_per_second": {"r²SCAN+rVV10": [7.6, 8.6, 9.3, 9.8], "rev-vdW-DF2": [7.8, 8.8, 9.5, 10.0], "optB88-vdW": [8.0, 9.0, 9.6, 10.1], "spread": [0.4, 0.4, 0.3, 0.3]}}, "log10_rate_per_site_per_second_if_it_were_the_only_reaction": {"r²SCAN+rVV10": [3.8, 3.3, 2.8, 2.5], "rev-vdW-DF2": [3.8, 3.2, 2.8, 2.4], "optB88-vdW": [3.8, 3.2, 2.8, 2.5], "spread": [0.0, 0.1, 0.0, 0.1]}}]}, "run_times": ["placing of the adsorbate's starts, by geometry alone: 5 s on 4 vCPUs (AMD EPYC).", "relaxations with a learned potential, and not DFT, 2 runs (101 atoms): 1 to 60 s each on one shared H100.", "anneals by molecular dynamics, and relaxations with a learned potential, and not DFT, 3 runs (101 atoms): 37 to 63 s each on one shared H100.", "search for poses with the learned potential PET-MAD-S 1.6.0 and D3 (101 atoms): 1,606 s on 16 vCPUs (AMD EPYC).", "r²SCAN+rVV10 relaxation, with the learned potential PET-MAD choosing the steps, 9 runs (64 to 101 atoms): 95 to 936 s each on 16 vCPUs (AMD EPYC).", "r²SCAN+rVV10 single point, with a search for lower electronic states, 10 runs (64 to 101 atoms): 592 to 787 s each on 16 vCPUs (AMD EPYC).", "r²SCAN+rVV10 relaxation of a molecule in the DFT code, with the learned potential PET-MAD choosing the steps (37 atoms): 169 s on 16 vCPUs (AMD EPYC).", "r²SCAN+rVV10 single point of a molecule in the DFT code, with a search for lower electronic states (37 atoms): 47 s on 16 vCPUs (AMD EPYC).", "search for the step's paths with the learned potential PET-MAD and D3(BJ), 2 runs (101 atoms): 2,121 to 4,203 s each on 16 vCPUs (AMD EPYC).", "r²SCAN+rVV10 search for saddles and their ends in the DFT code, with the learned potential PET-MAD choosing the steps, 2 runs (101 atoms): 2,603 to 3,951 s each on 16 vCPUs (AMD EPYC).", "rev-vdW-DF2 single point of a molecule in the DFT code, with a search for lower electronic states (37 atoms): 23 s on 16 vCPUs (AMD EPYC).", "optB88-vdW single point of a molecule in the DFT code, with a search for lower electronic states (37 atoms): 24 s on 16 vCPUs (AMD EPYC).", "RPBE single point of a molecule in the DFT code, with a search for lower electronic states (37 atoms): 21 s on 16 vCPUs (AMD EPYC).", "rev-vdW-DF2 single point, with a search for lower electronic states, 2 runs (64 to 101 atoms): 276 to 769 s each on 16 vCPUs (AMD EPYC, Intel Xeon).", "optB88-vdW single point, with a search for lower electronic states, 2 runs (64 to 101 atoms): 333 to 351 s each on 16 vCPUs (AMD EPYC).", "RPBE single point, with a search for lower electronic states, 2 runs (64 to 101 atoms): 356 to 388 s each on 16 vCPUs (AMD EPYC).", "rev-vdW-DF2 single points on 3 structures in the DFT code, with a search for lower electronic states, 2 runs (101 atoms): 1,059 to 1,130 s each on 16 vCPUs (AMD EPYC).", "optB88-vdW single points on 3 structures in the DFT code, with a search for lower electronic states, 2 runs (101 atoms): 1,023 to 1,080 s each on 16 vCPUs (AMD EPYC).", "RPBE single points on 3 structures in the DFT code, with a search for lower electronic states, 2 runs (101 atoms): 1,012 to 1,025 s each on 16 vCPUs (AMD EPYC).", "r²SCAN+rVV10 force constants by finite differences in the DFT code, 13 runs (37 to 101 atoms): 1,936 to 3,773 s each on 16 vCPUs (AMD EPYC)."]}